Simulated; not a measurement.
{"formula": "Cs3Y3PuO8", "space_group": "R-3m", "property": "Bader charges", "method": {"name": "r²SCAN+U (U = 1 eV on Pu), with Bader's analysis of the density", "program": "our DFT code", "known_error": "In our tests on over 100 crystals, our DFT code's and VASP's mean charges of an element differed by 0.01 e in the median, and by about 0.3 e at most, in perchlorates, where our DFT code's match a calculation with all the electrons."}, "notes": ["Sites are numbered by element in the order of the structure's list, and are given only where an element's atoms differ by 0.05 e or more.", "A Bader charge is not an oxidation state: in a salt it's usually smaller, and in an alloy it also counts how the atoms share the space.", "Our own script averages the atoms' charges, and gives any maximum of the density on a bond between two like atoms of a non-metal or metalloid to those atoms.", "The values leave out spin–orbit coupling.", "The remaining notes are on the crystal's structure and ground state.", "With spin–orbit coupling a gap in r²SCAN+U is usually too narrow, so it needn't be nearer the real one than the gap without.", "r²SCAN+U can choose the wrong magnetic order, or give one to a crystal that really has none."], "caution": "The crystal's structure or ground state is in some doubt; see the notes after the results.", "structure": {"cell": {"a": 7.027, "c": 20.803}, "sites": [["Cs", "9d", 0.5, 0, 0.5], ["Y", "9e", 0.5, 0, 0], ["Pu", "3a", 0, 0, 0], ["O", "6c", 0, 0, 0.28], ["O", "18h", 0.163, 0.837, 0.0517]], "relaxed_in": "r²SCAN+U (U = 1 eV on Pu)", "starting_structure": "a calculated one from the Alexandria database"}, "values": {"mean_charges_e": {"Cs": 0.81, "Y": 2.19, "Pu": 2.35, "O": -1.42}, "charges_of_unlike_sites_e": {"O1": -1.48, "O2": -1.4}, "mean_basin_volumes_Å3": {"Cs": 31.5, "Y": 13.2, "Pu": 16.5, "O": 17.1}}, "ground_state": {"method": "r²SCAN+U", "program": "our DFT code", "energy_above_hull_meV_per_atom": 17, "magnetic_order": "ferromagnetic", "kind_of_order_is_decided_in_this_method": false}, "notes_on_the_results": {"notes": ["The basins leave out 3% of the cell, where the density is under 0.001 electrons per bohr³.", "The remaining notes are on the crystal's structure and ground state.", "The ground state's moments on plutonium are the spins alone, without the orbital moments that spin–orbit coupling brings. The real moments on plutonium, and their order, may be quite different, or they may vanish.", "The magnetic order is undecided, since the lowest states are too close to rank with confidence. The spins lie 7.0 Å or more apart and hardly couple, so they would be paramagnetic at all but the lowest temperatures."]}, "run_times": {"this_property": ["Our DFT code, r²SCAN+U single point with Bader charges (15 atoms, 162 k-points, spin-polarised): 36 s on 16 vCPUs (Intel Xeon)."]}}